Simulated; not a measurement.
{"formula": "Pd2AuIn2", "space_group": "Cmc2_1", "property": "optical response and colour of a metal", "method": {"name": "r²SCAN", "program": "dft", "known_error": "In our tests on 21 metals, its reflectance near 633 nm missed the measured one by 4 percentage points in the median, but by 19 to 28 in copper, TiN and AuAl₂, and in an earlier test by 38 in VN."}, "notes": ["The spectrum is that of independent particles, without local fields or spin–orbit coupling. The free electrons' damping isn't calculated, but taken as 0.1 eV. The transitions between bands are smeared by 0.1 eV, and their lifetimes, which would smooth peaks and dips, are left out.", "A reflectance is a flat surface's at normal incidence, and the colour is that of its mirror reflection in daylight. They and ε are means over polarisations. The film is free-standing and has that mean ε, and the sunlight is AM1.5G. The sphere is far smaller than the wavelength, and a value for a range is a mean over photon energy.", "r²SCAN puts the filled d bands of Au too high, so any transitions from them begin too low, in a true metal by some tenths of an eV.", "The lowest plasmon is taken as the first energy at which ε₁ rises through zero with an ε₂ under 2, or under 5 if that zero is sharp. The strongest peak of energy loss can lie far higher. Over 8 eV ε₁ often grazes zero, so the plasmon can be many eV wide, and another zero could have counted. Its energy hasn't been tested against measurement."], "values": {"unscreened_plasma_energy_of_free_electrons_eV": 5.65, "least_unscreened_plasma_energy_over_polarisations_eV": 4.69, "polarisation_of_plasmon_and_onset": "along a", "lowest_plasmon_eV": 11.0, "interband_onset_eV": null, "reflectance_percent": {"450 nm": 53, "550 nm": 53, "633 nm": 64, "650 nm": 65}, "permittivity_at_633_nm": {"ε1": -7.6, "ε2": 14}, "interband_ε2": {"0.5 eV": 85, "0.75 eV": 51, "1 eV": 29, "1.25 eV": 17, "1.5 eV": 16, "2 eV": 13, "3 eV": 9.7, "5 eV": 5.9}, "plasmonic_quality_−ε1/ε2_at_633_nm": 0.53, "colour_CIELAB": {"L*": 79, "a*": 5, "b*": 3, "C*": 6}, "sunlight_absorbed_by_an_opaque_piece_percent": 32, "daylight_through_a_10_nm_film_percent": 31, "width_of_hyperbolic_range_eV": 0.0, "absorption_of_a_small_sphere_in_water_um2_per_um3": {"400 to 700 nm": 22, "700 to 1350 nm": 4.5}, "mean_interband_ε2_from_800_to_2500_nm": 35}, "structure": {"cell": {"a": 4.373, "b": 14.863, "c": 5.563}, "sites": [["Pd", "4a", 0, 0.0302, 0], ["Pd", "4a", 0, 0.1634, 0.4567], ["Au", "4a", 0, 0.3714, 0.2784], ["In", "4a", 0, 0.2162, 0.9775], ["In", "4a", 0, 0.4347, 0.7852]], "relaxed_in": "r²SCAN", "starting_structure": "a calculated one from the Alexandria database"}, "ground_state": {"method": "r²SCAN", "program": "dft", "energy_above_hull_meV_per_atom": 30, "magnetic_order": "none"}, "notes_on_the_results": {"notes": ["The free electrons' plasma energy is 5.65 eV (6.5 along a, 4.7 along b and 5.6 along c). The plasmon is given for light polarised along a, where the crystal conducts best. With the transitions between bands, the lowest plasmon lies at 11.00 eV, where that polarisation's ε₁ rises through zero and ε₂, with the free electrons' part, is 1.8.", "For light polarised along a, the ε₂ of the transitions between bands is already over 1 at 0.3 eV, the lowest energy that is looked at, so no onset is given. A clear window, in which it stays under 1 just above the plasmon, is looked for only where the plasmon lies under 5 eV.", "At 633 nm, by axis, ε is −10 + 8.5i along a, −5.9 + 24i along b and −6.3 + 9.9i along c. Depending on the polarisation, it reflects 71% along a, 62% along b and 59% along c, a contrast of 12 points.", "The absorption of a small sphere of it in water has no strong, clear peak between 0.5 and 5 eV, but rises to 77 μm² per μm³ by 5 eV. The sphere's plasmon needs ε₁ near −3.5 and a small ε₂.", "From 3.20 eV to 3.39 eV, ε₁ is negative for one polarisation and positive for another. But to count as hyperbolic it has to be larger in size than ε₂ in both, and no such range is 0.05 eV wide. Within that stretch it comes nearest at 3.28 eV, where ε is −3.1 + 7.4i along a, −4.4 + 9.3i along b and 0.47 + 9.6i along c."]}, "run_times": {"this_property": ["r²SCAN single point with independent-particle optics (10 atoms, 320 k-points, 80-point k-mesh for the optics, 158 bands, k·p interpolation between the k-points): 2.0 min on 4 vCPUs (AMD EPYC)."]}}